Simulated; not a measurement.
{"formula": "MgSn2O5", "space_group": "Cmcm", "property": "point defect", "of": {"defect": "Al on Sn's site"}, "method": {"name": "HSE06 supercell at one k-point, with the atoms held where r²SCAN left them after a search in PBEsol, and corrected for its size", "program": "VASP 6.6.1, with our DFT code for the band gap and the permittivities, and pydefect 0.10.1 for the correction", "known_error": "Only two deep acceptors' levels were checked, which were 0.06 and 0.13 eV deeper than measured."}, "notes": ["Charges from +1 to −1 were calculated, in a supercell of 80 atoms whose images lie 10.2 Å apart. There, at one mean-value k-point, away from Γ, VASP relaxed eleven defect structures with PBEsol, and then, with r²SCAN, the best at each charge that the defect held. A relaxation stops, often at its first step in the second functional, once it is predicted to gain under 4 meV more in the first or 8 meV in the second, and that gain is counted. One that runs out of steps may have up to 50 meV left. The size correction (after Kumagai and Oba) uses a static permittivity of 8.1 to 10.8 by axis.", "VASP then ran HSE06 on three of the defect's structures and on the perfect cell, with the atoms held. Those are the states that were stable in r²SCAN or might become so, and the hybrid hasn't tested any other charge. The valence-band top is the perfect cell's highest level, moved by r²SCAN's step from its k-point to the true top, and the gap of 3.6 eV is HSE06's by our DFT code. These values leave out spin–orbit coupling, which hardly changes the ground state's gap.", "This Al has no valence electron left to give once the defect's charge is −1, so at +1 the further holes are on the host's atoms. Only the nearest neighbours are listed, so longer bonds may be left out.", "The remaining notes are on the crystal's structure and ground state.", "The gap in r²SCAN is typically 20 to 30% too narrow, by our tests."], "caution": "Some of these results are doubtful; see the notes after them.", "values": {"host_band_gap_eV": 3.6, "stable_charges": [1, 0, -1], "transition_levels": [{"charges": "+1/0", "above_valence_band_eV": 1.01, "below_conduction_band_eV": 2.59}, {"charges": "0/-1", "above_valence_band_eV": 1.38, "below_conduction_band_eV": 2.22}]}, "structure": {"cell": {"a": 3.941, "b": 10.319, "c": 10.214}, "sites": [["Mg", "4c", 0, 0.1877, 0.25], ["Sn", "8f", 0, 0.1356, 0.5666], ["O", "4c", 0, 0.7745, 0.25], ["O", "8f", 0, 0.0516, 0.1151], ["O", "8f", 0, 0.3059, 0.0642]], "relaxed_in": "r²SCAN", "starting_structure": "a calculated one from the Materials Project"}, "ground_state": {"method": "r²SCAN", "program": "our DFT code", "energy_above_hull_meV_per_atom": 57, "magnetic_order": "none"}, "notes_on_the_results": {"notes": ["As the Fermi level rises through the gap, the defect's charge goes from +1 to 0, then −1. (+1/0) lies 1.01 eV above the valence-band top and 2.59 eV below the conduction-band bottom. (0/−1) lies 1.38 eV above the valence-band top and 2.22 eV below the conduction-band bottom.", "Counting from the valence-band top, the study from r²SCAN's energies, in the same gap, has (+1/0) at 0.72 eV; (0/−1) at 1.43 eV.", "At a charge of −1, it has 6 O at 1.85 to 2.17 Å, where Sn had 6 O at 1.99 to 2.21 Å. At a charge of 0, with one unpaired electron and 87% of the atoms' spin on two O, it has 6 O at 1.87 to 2.04 Å, where Sn had 6 O at 1.99 to 2.21 Å. At a charge of +1, it has 6 O at 1.84 to 2.06 Å, where Sn had 6 O at 1.99 to 2.21 Å, and lies 0.4 Å off the site.", "At a charge of +1, HSE06 leaves a force of 0.7 eV/Å, net of any in the perfect cell, on an atom, so that state might gain up to some tenths of an eV by relaxing.", "In the study in r²SCAN, the last hole at a charge of +1 is bound hardly more deeply, if at all, than one that traps itself in the perfect crystal, which gains 0.78 eV with its self-interaction avoided. So it may belong or pass to the host, and that charge may not be stable. HSE06 often makes so wide a gap too narrow, by a few tenths of an eV or, in the widest, by over 2 eV, so levels may lie further from one edge or both than is given, and one just inside the true gap may be missed."]}, "run_times": {"this_property": ["Our DFT code, r²SCAN single point (16 atoms, 48 k-points): 13 s on 4 vCPUs (Intel Xeon Platinum 8488C).", "Our DFT code, HSE06 single point with band energies (16 atoms, 81 k-points, bands at 3 k-points): 86 s on 16 vCPUs (AMD EPYC).", "Our DFT code, r²SCAN single point with band energies (16 atoms, 96 k-points, bands at 4 k-points): 8 s on 4 vCPUs (Intel Xeon 6975P-C).", "Our DFT code, r²SCAN DFPT Γ-point phonons, permittivity and Born charges with their ground state (16 atoms, 80 k-points, further k-points of its own for the field's response): 88 s on 4 vCPUs (Intel Xeon 6975P-C).", "pydefect, finite-size charge corrections, 12 runs: 2 to 4 s each on 4 vCPUs (AMD EPYC), summing to 30 s.", "Its runs, timed or not, include those on the perfect crystal, and the semilocal search for the defect's structures."]}}